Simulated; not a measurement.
{"formula": "C5H11ClN4O", "space_group": "P2_1", "property": "refractive index and optical absorption", "method": {"name": "r²SCAN+rVV10 by independent particles, moved to HSE06's gap, without excitons, local fields, phonons or spin–orbit coupling", "program": "dft", "known_error": "In our tests on three crystals of molecules or rare-gas atoms the refractive index was 6 to 9% too high, partly because their relaxed cells are denser than the measured ones."}, "notes": ["Local fields, which are strong in a molecule or a molecular ion, would lower the index most along its bonds, and can halve the birefringence, though they hardly changed a carbonate's.", "The onsets rest on HSE06's gap, which is too narrow in such crystals, and leave out excitons, which lower a real edge and so take back much of that error, or reverse it. In our two tests, that gap lay 0.3 and 0.4 eV above the measured edge of absorption.", "Coordinates of k are in the reciprocal axes of the conventional cell.", "The remaining notes are on the crystal's structure and ground state.", "In a crystal of molecules, the gap in r²SCAN+rVV10 was typically 35 to 45% narrower than by G₀W₀ in our tests."], "structure": {"cell": {"a": 5.097, "b": 10.396, "c": 7.301, "beta": 94.87}, "sites": [["C", "2a", 0.0583, 0, 0.4636], ["C", "2a", 0.053, 0.6351, 0.5569], ["C", "2a", 0.0702, 0.5315, 0.8598], ["C", "2a", 0.0742, 0.4321, 0.7059], ["C", "2a", 0.1735, 0.0202, 0.0368], ["H", "2a", -0.005, 0.4566, 0.4083], ["H", "2a", 0.0294, 0.8446, 0.261], ["H", "2a", 0.0759, 0.2073, 0.5106], ["H", "2a", 0.0865, 0.2166, 0.2087], ["H", "2a", 0.1774, 0.9244, 0.9755], ["H", "2a", 0.2431, 0.7126, 0.7958], ["H", "2a", 0.243, 0.5262, 0.9578], ["H", "2a", 0.2505, 0.6413, 0.5111], ["H", "2a", 0.2775, 0.4089, 0.6819], ["H", "2a", 0.3497, 0.0311, 0.1316], ["H", "2a", 0.416, 0.9467, 0.5525], ["O", "2a", 0.3362, 0.0049, 0.4582], ["N", "2a", 0.0729, 0.66, 0.7609], ["N", "2a", 0.1622, 0.1183, 0.8903], ["N", "2a", 0.3728, 0.1585, 0.8453], ["N", "2a", 0.4478, 0.7053, 0.2084], ["Cl", "2a", 0.4214, 0.3359, 0.2217]], "relaxed_in": "r²SCAN+rVV10", "starting_structure": "a measured one from the Crystallography Open Database"}, "values": {"refractive_index_at_long_wavelengths": 1.67, "electronic_permittivity": 2.81, "refractive_index_at_589_nm": 1.7, "refractive_index_at_589_nm_by_polarisation": {"at 25° from c": 1.6, "along b": 1.65, "at 20° from a": 1.83}, "birefringence_at_long_wavelengths": 0.209, "birefringence_at_589_nm": 0.227, "abbe_number": 46, "onset_of_direct_absorption_at_1_per_μm_eV": 5.56, "onset_above_band_gap_eV": 0.24, "onset_of_direct_absorption_at_10_per_μm_eV": 6.56, "direct_absorption_at_589_nm_per_μm": 0, "efficiency_of_an_ideal_solar_cell_0.5_μm_thick_by_direct_absorption_percent": 0.0}, "ground_state": {"method": "r²SCAN+rVV10", "program": "dft", "energy_above_hull_meV_per_atom": 266, "magnetic_order": "none"}, "notes_on_the_results": {"notes": ["Every transition is moved up by 1.15 eV, which makes the least direct gap 5.40 eV, as in HSE06. The band gap in HSE06 is 5.32 eV, and without phonons nothing is absorbed between the two.", "The transition across r²SCAN+rVV10's least direct gap, at the zone-boundary point k = (0.5, 0, −0.5), is weak: its Kane energy 2|p|²/m is 0.02 eV, as a mean over polarisations. The first transition at that point whose mean Kane energy is 1 eV or more lies 1.23 eV higher.", "Some polarisation reaches 1 per μm at 5.44 eV, and at 5.90 eV all of them do, a spread of 0.46 eV. The first polarisation lies at 35° from a and the last at 39° from c, 90° apart. In between, the strongest absorption falls back to 1.6 per μm, at 5.72 eV.", "Up to 12 eV, the mean ε₂, smoothed by 0.1 eV, has peaks of 3.7 at 6.8 eV, 1.6 at 8.7 eV and 2.4 at 10.9 eV."]}, "run_times": {"this_property": ["HSE06 single point with band energies (44 atoms, 12 k-points, bands at 4 k-points): 17 s on 16 vCPUs (AMD EPYC).", "r²SCAN+rVV10 single point with independent-particle optics (44 atoms, 48 k-points, 24-point k-mesh for the optics, 163 bands, k·p interpolation between the k-points): 30 s on 16 vCPUs (AMD EPYC).", "r²SCAN+rVV10 single point with independent-particle optics (44 atoms, 48 k-points, 1 k-point for the optics, 64 empty bands): 22 s on 16 vCPUs (AMD EPYC).", "Together these used 18 vCPU-minutes."]}}